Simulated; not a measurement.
{"formula": "Pr2MoB2O9", "space_group": "P-1", "property": "point defect", "of": {"defect": "Pr on Mo's site"}, "method": {"name": "r²SCAN supercell at one k-point, searched from several starting structures in PBEsol, corrected for its size, and set against HSE06's band edges, with the 4f electrons of Pr held in the core, as many as Pr³⁺ has", "program": "VASP 6.6.1, with our DFT code for the band edges and the permittivity, and pydefect 0.10.1 for the correction", "known_error": "This sort of defect wasn't checked systematically, but donors' levels deeper than 0.1 eV were 0.4 eV from measured ones on average, and anion vacancies' 0.6 eV; any level at which the 4f shell of Pr gains or loses an electron is missing, and so is any charge that needs one; formation energies were 0.5 eV off for Schottky and Frenkel pairs, nearly all in halides, and a like calculation of neutral oxygen vacancies was 0.8 eV off."}, "notes": ["Charges from +3 to −3 were calculated, in a supercell of 84 atoms whose images lie 10.0 Å apart. There, at one mean-value k-point, away from Γ, VASP relaxed 29 defect structures with PBEsol, and then, with r²SCAN, the best at each charge that the defect held. A relaxation stops, often at its first step in the second functional, once it is predicted to gain under 4 meV more in the first or 8 meV in the second, and that gain is counted. One that runs out of steps may have up to 50 meV left. The size correction (after Kumagai and Oba) uses a static permittivity of 9.6 to 11.4 by axis.", "This Pr has no valence electron left to give once the defect's charge is −3, so at +3 the further holes are on the host's atoms. Only the nearest neighbours are listed, so longer bonds may be left out.", "The remaining notes are on the crystal's structure and ground state.", "Pr is calculated as trivalent, with its 4f electrons held in the core, so their moment and levels are left out. Its PAW file is pslibrary's, regenerated with an added f projector that was set by agreement with VASP.", "Pr's filled 4f level can really lie above the anions' bands, and narrow the gap greatly.", "The gap in r²SCAN is usually too narrow, unless a real 4f level lies inside it."], "caution": "Some of these results are doubtful; see the notes after them.", "structure": {"cell": {"a": 5.311, "b": 7.036, "c": 10.633, "alpha": 74.89, "beta": 76.24, "gamma": 73.38}, "sites": [["Pr", "2i", 0.1304, 0.4204, 0.3145], ["Pr", "2i", 0.3449, 0.2948, 0.9519], ["Mo", "2i", 0.4666, 0.7905, 0.4193], ["B", "2i", 0.0425, 0.9114, 0.1369], ["B", "2i", 0.2386, 0.7483, 0.8443], ["O", "2i", 0.0248, 0.7182, 0.1448], ["O", "2i", 0.0471, 0.6444, 0.8599], ["O", "2i", 0.1904, 0.9569, 0.8151], ["O", "2i", 0.1925, 0.3165, 0.5567], ["O", "2i", 0.2663, 0.9754, 0.0765], ["O", "2i", 0.2677, 0.7093, 0.5697], ["O", "2i", 0.3595, 0.0552, 0.378], ["O", "2i", 0.4211, 0.6729, 0.2993], ["O", "2i", 0.4897, 0.6366, 0.8656]], "relaxed_in": "r²SCAN", "starting_structure": "a measured one from the Crystallography Open Database"}, "values": {"stable_charges": null, "transition_levels": null, "formation_energy_with_fermi_level_at_valence_band_top_eV": null, "formation_energy_with_fermi_level_in_mid_gap_eV": null}, "ground_state": {"method": "r²SCAN", "program": "our DFT code", "energy_above_hull_meV_per_atom": 0, "magnetic_order_without_4f_moments": "none"}, "notes_on_the_results": {"notes": ["The band edges are HSE06's, by our DFT code, 4.7 eV apart. Aligned by the mean electrostatic potential, HSE06's valence-band top lies 0.80 eV below r²SCAN's, and its conduction-band bottom 0.35 eV above r²SCAN's, whose gap is 3.58 eV with the supercell's settings. The 4f electrons of Pr are held in the core, so any band edge, level or trapping that they would bring is left out. Unless it is said below, a deep level stays put while those edges move, so its depth changes by that edge's shift.", "The defect's levels aren't settled, since at a charge of +3, +2, +1 and 0 a run didn't finish or didn't settle.", "The study goes on without counting those runs of the defect, so none of the numbers below is settled. That leaves no calculated state at a charge of +1, though one there may be stable. It may lie far lower, so any formation energy below may be far too high, and any charge beyond those that were calculated is a guess. As the Fermi level rises through the gap, the defect's charge goes from +3 to 0, then −3. (+3/0) isn't settled: at a charge of +1, a state that holds its electron may be missing. The charge of 0 may not be stable at all, since the state at a charge of +1 may lie lower. (0/−3) lies 2.45 eV above the valence-band top and 2.28 eV below the conduction-band bottom. It takes more than one electron at once (negative U), and there the charge −1 lies 0.13 eV higher and −2 lies 0.23 eV higher.", "At a charge of −3, it has 4 O at 2.20 to 2.36 Å, where Mo had 4 O at 1.75 to 1.80 Å, and 2 O atoms have moved 0.9 Å away from the defect's site. At a charge of 0, with one unpaired electron and 95% of the atoms' spin on two O, it has 5 O at 2.18 to 2.49 Å, where Mo had 4 O at 1.75 to 1.80 Å, and lies 0.7 Å off the site, and one O atom has moved 1.8 Å off its site, and two O have formed a bond of 1.34 Å. At a charge of +3, it has 4 O at 2.12 to 2.52 Å, where Mo had 4 O at 1.75 to 1.80 Å (of which 1 O is now 2.71 Å away), and lies 0.6 Å off the site, and 2 O atoms have moved 1.2 to 1.4 Å off their sites, and two O have formed a bond of 1.49 Å.", "Formation energy, not settled: 5.06 eV with the Fermi level in mid-gap (3.17 eV at the valence-band top and −1.78 eV at the conduction-band bottom), under the conditions of growth that favour the defect most, with chemical potentials, counted from the elements at 0 K, of −8.13 eV for Pr and −5.47 eV for Mo, in equilibrium with O₂ gas at 1000 K and 1 bar, solid PrBO₃ from the Materials Project and solid Pr₂Mo₃O₁₂ from the Materials Project. Under the conditions that favour it least, it costs 2.06 eV more. Where the energy is below zero, the defect would form until it had moved the Fermi level. The competing phases have Pr only as trivalent, so a real phase with another valence could raise the defect's least cost.", "At a charge of −2 the defect can capture an electron from the conduction-band bottom, which frees 2.51 eV. Its luminescence isn't settled, since its levels aren't, so these numbers are only for information. The atoms then move, by 3.4 amu^½ Å in mass-weighted distance, and give 1.55 eV to phonons, so the emission peaks at 0.96 eV. Of that relaxation, 0.39 eV is the correction for the cell's size, mostly for the ions' polarisation beyond it. The motion and its forces are only those within the cell. By the forces that set off that motion, the phonons' mean energy is 67 meV, and so the Huang–Rhys factor is 23. That makes the band 0.76 eV wide at half its height in the cold, and 0.82 eV at 300 K. The two states' parabolas cross 0.15 eV up, which is the classical barrier to capture without light. Any error in HSE06's gap passes into these energies. This capture is at the level (−2/−3), 2.22 eV above the valence-band top and 2.51 eV below the conduction-band bottom. That isn't among the levels above, since the state at a charge of −2 misses being stable by 0.23 eV where it comes nearest. In that state, with one unpaired electron and 87% of the atoms' spin on two O, it has 4 O at 2.21 to 2.35 Å, where Mo had 4 O at 1.75 to 1.80 Å, and 2 O atoms have moved 0.9 to 1.0 Å away from the defect's site.", "At a charge of +3, +2, +1 and 0 at least one starting structure didn't settle, or rearranged the whole cell, and is left out. A real Pr ion may take a hole itself, and turn tetravalent, so a state or level that has holes on other atoms may not be real.", "These further numbers aren't settled. By r²SCAN's own states, at +3, +2, 0, −1, −2 and −3, (+3/0) lies 0.63 eV above the valence-band top."]}, "run_times": {"this_property": ["Our DFT code, r²SCAN single point (28 atoms, 24 k-points): 22 s on 4 vCPUs (AMD EPYC).", "Our DFT code, HSE06 single point with band energies (28 atoms, 18 k-points, bands at 5 k-points): 2.9 min on 16 vCPUs (AMD EPYC).", "Our DFT code, r²SCAN single point with band energies (28 atoms, 64 k-points, bands at 4 k-points): 13 s on 16 vCPUs (AMD EPYC).", "Our DFT code, r²SCAN DFPT Γ-point phonons, permittivity and Born charges with their ground state (28 atoms, 24 k-points): 31 min on 16 vCPUs (AMD EPYC).", "pydefect, finite-size charge corrections, 30 runs: 1 to 3 s each on 4 vCPUs, summing to 64 s.", "Its runs, timed or not, include those on the perfect crystal, and any on an element, but not those behind its hull of competing phases."]}}